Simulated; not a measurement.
{"formula": "Rb2CdSbH", "space_group": "P2_1/m", "property": "electric field gradients and quadrupole couplings", "method": {"name": "r²SCAN+rVV10", "program": "dft", "known_error": "In our tests on 74 crystals, 83 quadrupole couplings of various elements lay typically 10% from the measured ones, and within 25% four times in five, though small ones can be far off."}, "notes": ["The gradients are for atoms at rest. Vzz is the tensor's principal value of largest size. A coupling is the size of eQVzz/h, for the isotope's tabulated quadrupole moment Q (Stone, IAEA, INDC(NDS)-0833, 2021). A site's number counts its element's sites in the structure's order.", "Spin–orbit coupling is left out, which can move the gradients at and beside Sb. In our tests it moved some heavy elements' by next to nothing, and Bi's in Bi₂Se₃ by over half.", "Our tests had no ²H.", "The remaining notes are on the crystal's structure and ground state.", "The gap in r²SCAN+rVV10 is typically 20 to 30% too narrow, by our tests."], "values": {"sites": {"Rb1": {"Vzz_1e21_V_per_m2": -2.29, "asymmetry": 0.01, "isotope": "87Rb", "quadrupole_coupling_size_MHz": 7.39, "highest_NQR_line_MHz": 3.69}, "Rb2": {"Vzz_1e21_V_per_m2": -1.78, "asymmetry": 0.15, "isotope": "87Rb", "quadrupole_coupling_size_MHz": 5.75, "highest_NQR_line_MHz": 2.89}, "Cd": {"Vzz_1e21_V_per_m2": 27.1, "asymmetry": 0.01}, "Sb": {"Vzz_1e21_V_per_m2": 14.2, "asymmetry": 0.79, "Vzz_axis": "along b", "isotope": "121Sb", "quadrupole_coupling_size_MHz": 187, "highest_NQR_line_MHz": 51.1}, "H": {"Vzz_1e21_V_per_m2": 0.5, "asymmetry": 0.05, "isotope": "2H", "quadrupole_coupling_size_MHz": 0.034, "highest_NQR_line_MHz": 0.026}}}, "structure": {"cell": {"a": 7.515, "b": 4.746, "c": 9.85, "beta": 108.06}, "sites": [["Rb", "2e", 0.1838, 0.25, 0.4003], ["Rb", "2e", 0.2169, 0.25, 0.9576], ["Cd", "2e", 0.5517, 0.25, 0.7544], ["Sb", "2e", 0.6515, 0.25, 0.2905], ["H", "2e", 0.8123, 0.25, 0.8276]], "relaxed_in": "r²SCAN+rVV10", "starting_structure": "a calculated one from the Alexandria database"}, "ground_state": {"method": "r²SCAN+rVV10", "program": "dft", "energy_above_hull_meV_per_atom": 14, "magnetic_order": "none"}, "notes_on_the_results": {"notes": ["By Löwdin's projections, Sb's p orbital along the axis of Vzz holds 1.43 electrons, and the two across it 1.62 each on average. These counts move charge from anions to cations, so they compare only between sites with like neighbours, and to about 0.03 electron. In our tests an imbalance of under 0.2 electron followed the gradient poorly."]}, "run_times": {"this_property": ["r²SCAN+rVV10 single point with electric field gradients (10 atoms, 120 k-points): 15 s on 16 vCPUs (Intel Xeon).", "r²SCAN+rVV10 single point (10 atoms, 120 k-points): 8 s on 16 vCPUs (AMD EPYC).", "Together these used 6.1 vCPU-minutes."]}}